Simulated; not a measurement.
{"formula": "Y2Ir2Sn", "space_group": "C2/c", "property": "plasma frequency and Fermi velocity", "method": {"name": "r²SCAN", "program": "The DFT code and BoltzTraP2 26.3.1", "known_error": "In our tests on 28 metals, its plasma frequencies missed the measured ones by 13% in the median and were mostly too high, most of all in the magnets Fe and FeSn, at 1.7 and 2.6 times the measured."}, "notes": ["BoltzTraP2 interpolated the bands from 2100 irreducible k-points. The sums over the Fermi surface are at 300 K, without spin–orbit coupling. The plasma frequency is Drude's, unscreened. All electrons are taken to have one mean free path λ, which isn't calculated. Correlations that make electrons heavier are left out."], "values": {"plasma_frequency_eV": 2.56, "rms_fermi_velocity_1e5_m_per_s": 2.76, "resistivity_times_mean_free_path_1e-16_ohm_m2": 22.5, "lowest_plasma_frequency_eV": 2.21, "highest_plasma_frequency_eV": 2.86, "resistivity_times_mean_free_path_along_best_axis_1e-16_ohm_m2": 18.5, "resistivity_times_mean_free_path_along_worst_axis_1e-16_ohm_m2": 29.3}, "structure": {"cell": {"a": 10.059, "b": 5.515, "c": 8.021, "beta": 104.32}, "sites": [["Y", "8f", 0.1466, 0.1572, 0.1486], ["Ir", "8f", 0.1401, 0.3592, 0.4996], ["Sn", "4e", 0, 0.6586, 0.25]], "relaxed_in": "r²SCAN", "starting_structure": "a calculated one from the Alexandria database"}, "ground_state": {"method": "r²SCAN", "program": "dft", "energy_above_hull_meV_per_atom": 0, "magnetic_order": "none"}, "notes_on_the_results": {"notes": ["The plasma frequency is 2.86 eV at 3° from the normal to the ab plane, 2.57 along b and 2.21 at 3° from a, with a root mean square of 2.56. On their own k-mesh, these sums have 0.71 states per eV and atom at the Fermi level.", "The resistivity times λ is 18.5 × 10⁻¹⁶ Ω m² at 9° from the normal to the ab plane, 22.0 along b and 29.3 at 9° from a, with a harmonic mean of 22.5."]}, "run_times": {"this_property": ["r²SCAN single point with band energies, 8 runs (10 atoms, 200 k-points): from 12 s (bands at 115 k-points) to 39 s (bands at 1,050 k-points) on 16 vCPUs (AMD EPYC), summing to 3.3 min.", "BoltzTraP2, band interpolation and Boltzmann transport, 4 runs (10 atoms): from 2 s (6 bands, 115 irreducible k-points) to 24 s (7 bands, 2,100 irreducible k-points) on 4 vCPUs (AMD EPYC), summing to 33 s.", "Together these used 54 vCPU-minutes."]}}